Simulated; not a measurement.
{"formula": "Ba3YRu2O9", "space_group": "P-3m1", "property": "magnetic ground state among collinear orders", "method": {"name": "r²SCAN", "program": "dft", "known_error": "On oxides and halides that come out as metals without a U in our tests, it told rightly whether a magnet has a net moment or is an antiferromagnet in 25 of 44, and gave moments to 32 of 38 that have no magnetic order. Its competing phases and elements may have used any of our builds. Put on one zero, their energies agreed within 0.13 meV per atom in nine of ten, but about one magnetic run in fifty ended in another state."}, "notes": ["The moments are spins alone, and a site's is that within a sphere whose radius is about 0.4 of its atom's shortest bond. That holds only a third to three quarters of a 4d or 5d ion's spin.", "A label such as O1 counts that element's sites, in the structure's order.", "Without a U, r²SCAN can turn an insulating oxide or halide with moments into a metal.", "r²SCAN can give a metal moments that are too large, or that the real one lacks, and can choose the wrong order."], "caution": "Some of these results are doubtful; see the notes after them.", "structure": {"cell": {"a": 5.817, "c": 7.165}, "sites": [["Ba", "1a", 0, 0, 0], ["Ba", "2d", "1/3", "2/3", 0.3237], ["Y", "1b", 0, 0, 0.5], ["Ru", "2d", "1/3", "2/3", 0.8386], ["O", "3e", 0.5, 0, 0], ["O", "6i", 0.1768, 0.8232, 0.6822]], "relaxed_in": "r²SCAN", "starting_structure": "a calculated one from the Alexandria database"}, "values": {"magnetic_order": "ferromagnetic", "kind_of_order_is_decided_in_this_method": false, "net_moment_μB_per_formula_unit": 5.0, "magnetisation_T": 0.28, "site_moments_μB": {"Ru": 1.32, "O1": 0.22, "O2": 0.11}, "spin_polarisation_at_fermi_level_percent": -100, "whole_band_gap_of_the_insulating_spin_eV": 2.06, "list_of_orders": [{"order": "parallel spins", "energy_meV_per_magnetic_atom": 0}, {"order": "spins opposed in none of the Ru–Ru pairs at 4.08 Å and all at 5.90 Å", "energy_meV_per_magnetic_atom": 10.1}, {"order": "spins opposed in 1/6 of the Ru–Ru pairs at 4.08 Å and 1/3 at 5.90 Å", "energy_meV_per_magnetic_atom": 15.9}, {"order": "spins opposed in 1/3 of the Ru–Ru pairs at 4.08 Å and 1/3 at 5.90 Å", "energy_meV_per_magnetic_atom": 33}, {"order": "spins opposed in all of the Ru–Ru pairs at 4.08 Å and none at 5.90 Å", "energy_meV_per_magnetic_atom": 77}]}, "ground_state": {"method": "r²SCAN", "program": "dft", "energy_above_hull_meV_per_atom": 11}, "notes_on_the_results": {"notes": ["By their coarse meshes of k-points, the list's energies can be several meV off.", "The polarisation is averaged over about 0.1 eV, and is negative since it favours the minority spin.", "The crystal lies 11 meV per atom above another structure of this formula, one from the Materials Project in space group P6_3/mmc.", "The magnetic order is undecided, since the lowest states are too close to rank with confidence. One of them has opposed spins and no net moment, and the values are for another. The pairs that O bridges at over 140° are Ru–O–Ru at 4.08 Å (180°).", "No state is clearly lower than this one, of those found from ten collinear starts. The list's distances and energies, per Ru, are from rougher runs with fewer k-points, on the structure relaxed from parallel spins. With the full k-points, and relaxed only where that promised a gain, the best other state lies 0.2 meV per Ru lower. That is so slight that parallel spins are shown by convention. The list leaves out further states, from +37 up.", "The Ru ions lie on a symmetry axis and, by a rough count from the net moment, may have their d level partly filled, and no run started from a Jahn–Teller distortion that alternates from ion to ion. So r²SCAN could have missed a gap that needs such a distortion, or an order of the orbitals or charges.", "It is a half-metal, with its gap in the majority spin.", "The ground state leaves out spin–orbit coupling, which is strong on Ru, and can change or remove the moments, and with them the order and any gap."]}}